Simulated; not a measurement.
{"formula": "Cs2RhU3O12", "space_group": "R-3m", "property": "refractive index and optical absorption", "method": {"name": "r²SCAN by independent particles, moved to HSE06's gap, without excitons, local fields, phonons or spin–orbit coupling", "program": "dft", "known_error": "We have no test on magnets, and in our tests on 54 other crystals with direct gaps over 1.2 eV, it missed the refractive index measured below the gap by 3% on average."}, "notes": ["Spin–orbit coupling, which is left out, may change the gap and this spectrum.", "The onsets share the error of HSE06's gap. In our one test on a magnet of a 4d or 5d metal HSE06's gap was about 2 eV wider than the measured one, and in 44 magnetic insulators of 3d metals it missed by 0.7 eV on average.", "The remaining notes are on the crystal's structure and ground state.", "The magnetic orders were compared without spin–orbit coupling, which is strong on Rh, and can change which is lowest.", "r²SCAN can choose the wrong magnetic order, or give one to a crystal that really has none."], "caution": "Some of these results are doubtful; see the notes after them.", "values": {"refractive_index_at_long_wavelengths": 2.27, "electronic_permittivity": 5.17, "refractive_index_at_589_nm": 2.3, "refractive_index_at_589_nm_by_polarisation": {"across c": 2.34, "along c": 2.2}, "birefringence_at_long_wavelengths": 0.217, "birefringence_at_589_nm": 0.368, "abbe_number": null, "onset_of_direct_absorption_at_1_per_μm_eV": 1.59, "onset_above_band_gap_eV": 0.01, "onset_of_direct_absorption_at_10_per_μm_eV": 1.61, "direct_absorption_at_589_nm_per_μm": 0.63, "efficiency_of_an_ideal_solar_cell_0.5_μm_thick_by_direct_absorption_percent": 27.8}, "structure": {"cell": {"a": 7.881, "c": 17.955}, "sites": [["Cs", "6c", 0, 0, 0.3717], ["Rh", "3a", 0, 0, 0], ["U", "9d", 0.5, 0, 0.5], ["O", "18h", 0.1192, 0.8808, 0.9386], ["O", "18h", 0.127, 0.873, 0.1949]], "relaxed_in": "r²SCAN", "starting_structure": "a calculated one from the Alexandria database"}, "ground_state": {"method": "r²SCAN", "program": "dft", "energy_above_hull_meV_per_atom": 34, "magnetic_order": "antiferromagnetic"}, "notes_on_the_results": {"notes": ["Every transition is moved up by 1.24 eV, which makes the least direct gap 1.59 eV, as in HSE06. That is also its band gap.", "The transition across r²SCAN's least direct gap is weak: its Kane energy 2|p|²/m is 0.03 eV, as a mean over polarisations (0.01 across c and 0.06 along c). No transition at that point up to 3.0 eV higher has a mean Kane energy of 1 eV. But absorption is strong just above that gap, so the transition across the least direct gap doesn't describe the edge.", "The polarisations' onsets lie close together: their spread, from where one reaches 1 per μm to where all do, is 0.02 eV.", "Up to 9 eV, the mean ε₂, smoothed by 0.1 eV, has 6 peaks, of which the lowest in energy and the most prominent are 2.1 at 1.7 eV, 1.7 at 2.3 eV, 4.6 at 5.3 eV and 4.7 at 7.1 eV.", "Light of 589 nm lies above the direct gap, so the index there is the real part of a complex one, which we haven't tested and which can change fast with the wavelength. The mean index rises by 0.1173 from 656 to 486 nm, for an Abbe number of 11.1, which doesn't count, since the crystal absorbs at or near those wavelengths.", "Sunlight (AM1.5G) offers 25.9 mA/cm² above the band gap of 1.59 eV, of which a film 500 nm thick on a mirror, with no reflection at its front, absorbs 23.4. With only the radiative loss of a perfect absorber with that gap, a film's efficiency would be 27.8%. That is as uncertain as the absorption near the edge.", "The shift exceeds the gap that it corrects, so the strength of the absorption near the edge is uncertain. Where that absorption is strong, the index is uncertain too, even at long wavelengths. In a magnet one shift for all transitions is crude, and those within an ion's own shell, which colour many such crystals, are missing. Its magnetic order, with its orbitals, has less symmetry than the given structure, and so adds to any difference between polarisations. Domains, or warmth, would average that part out. With uranium, spin–orbit coupling could lower the edge by anything from almost nothing to about 1.2 eV, and no value from this spectrum is corrected for that. If p, d or f levels of uranium form a band edge, spin–orbit coupling mixes them, which can brighten a weak or forbidden transition, though not one that parity forbids. r²SCAN misplaces the f levels of uranium, so the transitions from or to them are unreliable.", "The order of its spins splits polarisations that the given structure makes alike, so the spread of the onsets is unsure, and the birefringence may owe something to that order.", "HSE06 can hold up moments and open a false gap in a compound of a 4d or 5d metal that is really a metal, as many ruthenates and molybdates are.", "The remaining notes are on the crystal's structure and ground state.", "A distortion to a lower symmetry shifts atoms by up to 0.04 Å, which is averaged out in the structure that is given.", "The ground state's band edges weren't searched for again with spin–orbit coupling, so its gap with that may be too wide.", "Without a U, the gap in r²SCAN of a compound with moments on an open d shell can be several times too narrow."]}, "run_times": {"this_property": ["HSE06 single point with band energies (36 atoms, 18 k-points, bands at 7 k-points, spin-polarised): 13 min on 32 vCPUs (Intel Xeon).", "r²SCAN single point with independent-particle optics, 2 runs (36 atoms, 75 k-points, spin-polarised): 4.5 min (1 k-point for the optics, 125 empty bands) and 41 min (209 empty bands, k·p interpolation between the k-points) on 16 vCPUs.", "Together these used 19 vCPU-hours."]}}